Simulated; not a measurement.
{"formula": "LaTiTaO6", "space_group": "C2", "property": "Bader charges", "method": {"name": "r²SCAN, with Bader's analysis of the density", "program": "our DFT code", "known_error": "In our tests on over 100 crystals, our DFT code's and VASP's mean charges of an element differed by 0.01 e in the median, and by about 0.3 e at most, in perchlorates, where our DFT code's match a calculation with all the electrons."}, "notes": ["Sites are numbered by element in the order of the structure's list, and are given only where an element's atoms differ by 0.05 e or more.", "A Bader charge is not an oxidation state: in a salt it's usually smaller, and in an alloy it also counts how the atoms share the space.", "Our own script averages the atoms' charges, and gives any maximum of the density on a bond between two like atoms of a non-metal or metalloid to those atoms.", "The values leave out spin–orbit coupling.", "The remaining notes are on the crystal's structure and ground state.", "In a wide-gap oxide of Ti, V, Nb, Ta, Mo or W, the gap in r²SCAN is typically 0 to 15% below the measured edge of absorption, by our tests."], "structure": {"cell": {"a": 11.226, "b": 8.861, "c": 5.272, "beta": 115.09}, "sites": [["La", "2a", 0, 0, 0], ["La", "2b", 0, 0.3877, 0.5], ["Ti", "4c", 0.2365, 0.6112, 0.2022], ["Ta", "4c", 0.2336, 0.7755, 0.6989], ["O", "4c", 0.1405, 0.1536, 0.4007], ["O", "4c", 0.1411, 0.2347, 0.8997], ["O", "4c", 0.1418, 0.6124, 0.7944], ["O", "4c", 0.1413, 0.7723, 0.2887], ["O", "4c", 0.1412, 0.9398, 0.7733], ["O", "4c", 0.146, 0.4515, 0.2789]], "relaxed_in": "r²SCAN", "starting_structure": "a calculated one from the Materials Project"}, "values": {"mean_charges_e": {"La": 2.29, "Ti": 2.33, "Ta": 2.99, "O": -1.27}, "charges_of_unlike_sites_e": {"O1": -1.3, "O2": -1.3, "O3": -1.26, "O4": -1.25, "O5": -1.26, "O6": -1.25}, "mean_basin_volumes_Å3": {"La": 18.5, "Ti": 6.9, "Ta": 9.1, "O": 14.1}}, "ground_state": {"method": "r²SCAN", "program": "our DFT code", "energy_above_hull_meV_per_atom": 16, "magnetic_order": "none"}, "notes_on_the_results": {"notes": ["The remaining notes are on the crystal's structure and ground state.", "The crystal lies 16 meV per atom above another structure of this formula, one from the Materials Project in space group Pna2_1."]}, "run_times": {"this_property": ["Our DFT code, r²SCAN single point with Bader charges (18 atoms, 175 k-points): 19 s on 16 vCPUs (AMD EPYC)."]}}